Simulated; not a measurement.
{"formula": "Mg5Pt6Sn", "space_group": "Cmmm", "property": "Bader charges", "method": {"name": "r²SCAN, with Bader's analysis of the density", "program": "our DFT code", "known_error": "In our tests on over 100 crystals, our DFT code's and VASP's mean charges of an element differed by 0.01 e in the median, and by about 0.3 e at most, in perchlorates, where our DFT code's match a calculation with all the electrons."}, "notes": ["Sites are numbered by element in the order of the structure's list, and are given only where an element's atoms differ by 0.05 e or more.", "A Bader charge is not an oxidation state: in a salt it's usually smaller, and in an alloy it also counts how the atoms share the space.", "Our own script averages the atoms' charges, and gives any maximum of the density on a bond between two like atoms of a non-metal or metalloid to those atoms.", "Electrons between the atoms, as in an electride, count as an atom's unless the density has a maximum there.", "The values leave out spin–orbit coupling."], "structure": {"cell": {"a": 4.186, "b": 12.546, "c": 7.25}, "sites": [["Mg", "2a", 0, 0, 0], ["Mg", "4i", 0, 0.3332, 0], ["Mg", "4j", 0, 0.3303, 0.5], ["Pt", "4l", 0, 0.5, 0.2483], ["Pt", "8n", 0, 0.1675, 0.2491], ["Sn", "2d", 0, 0, 0.5]], "relaxed_in": "r²SCAN", "starting_structure": "a calculated one from the Alexandria database"}, "values": {"mean_charges_e": {"Mg": 1.63, "Pt": -1.48, "Sn": 0.78}, "charges_of_unlike_sites_e": {"Pt1": -1.42, "Pt2": -1.52}, "mean_basin_volumes_Å3": {"Mg": 5.2, "Pt": 24.8, "Sn": 15.8}}, "ground_state": {"method": "r²SCAN", "program": "our DFT code", "energy_above_hull_meV_per_atom": 23, "magnetic_order": "none"}, "run_times": {"this_property": ["Our DFT code, r²SCAN single point with Bader charges (12 atoms, 480 k-points): 17 s on 16 vCPUs (AMD EPYC)."]}}